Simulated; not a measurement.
{"formula": "CaAg2(SeO3)2", "space_group": "C2/m", "property": "phonon spectrum", "method": {"name": "harmonic phonons by finite displacements in r²SCAN", "program": "Our DFT code for the forces and phonopy 4.13 for the interpolation, with our own scripts for the force constants and sums", "known_error": "In our tests of r²SCAN, 11 of 136 crystals with a measured structure had an imaginary mode, and in 7 crystals whose lowest mode was at 20i to 73i cm⁻¹, VASP's lay within 9 cm⁻¹ of it."}, "notes": ["The force constants are from frozen waves at 6 distinct wavevectors, on a superlattice that is at least 10 Å across.", "The LO–TO splitting is from Born charges and ε∞ found by perturbation theory in our DFT code with r²SCAN.", "The optical frequencies at Γ are without the shift of the longitudinal modes.", "The zone's boundary is listed only where a wave doubles the cell.", "The dispersion's lines are in the reciprocal axes of the conventional cell, and run from Γ up to the wave that doubles the primitive cell. A point with * is interpolated, which is least sure for the lowest branches, and can make a real mode imaginary. At ζ = 0 the longitudinal modes have their shift for that direction.", "A negative frequency is an imaginary one.", "Wavevectors q are in the reciprocal axes of the conventional cell.", "The remaining notes are on the crystal's structure and ground state.", "r²SCAN puts Cu's and Ag's filled d levels too high, so such a compound's gap is typically 0.8 to 1.5 eV too narrow, and can close."], "caution": "Some of these results are doubtful; see the notes after them.", "values": {"has_imaginary_modes": true, "most_imaginary_frequency_cm-1": -18, "most_imaginary_at": "q = (0, 0, 1/2)", "highest_frequency_cm-1": 853, "optical_frequencies_at_gamma_cm-1": [54, 58, 64, 77, 88, 112, 118, 119, 123, 139, 160, 162, 169, 214, 236, 239, 253, 257, 332, 371, 382, 385, 404, 437, 628, 643, 708, 718, 802, 815], "highest_longitudinal_frequency_at_gamma_cm-1": 853, "frequencies_at_zone_boundary_cm-1": {"q = (0, 0, 1/2)": [-18, 46, 56, 57, 58, 71, 81, 90, 96, 111, 116, 143, 145, 148, 161, 177, 215, 235, 238, 241, 288, 338, 368, 383, 383, 427, 438, 633, 638, 712, 728, 810, 848], "q = (1/2, 1/2, 1/2)": [30, 52, 53, 58, 62, 73, 78, 86, 118, 121, 136, 141, 142, 167, 177, 203, 207, 225, 239, 241, 274, 351, 362, 381, 383, 408, 438, 684, 685, 701, 721, 799, 819], "q = (1, 0, 0)": [31, 39, 41, 51, 59, 61, 67, 76, 90, 124, 131, 144, 150, 158, 172, 177, 182, 210, 212, 276, 276, 321, 377, 383, 394, 400, 453, 632, 649, 733, 742, 802, 818], "q = (1, 0, 1/2)": [32, 45, 52, 58, 61, 68, 87, 93, 111, 114, 122, 145, 146, 157, 160, 170, 172, 202, 211, 271, 292, 333, 373, 391, 394, 410, 450, 629, 652, 735, 742, 799, 812], "q = (1/2, 1/2, 0)": [38, 39, 51, 55, 60, 85, 92, 95, 114, 120, 129, 136, 158, 167, 176, 192, 207, 226, 230, 250, 272, 354, 367, 380, 383, 400, 439, 663, 684, 702, 739, 810, 813]}, "dispersion_cm-1": {"(ζ, 0, 0)": {"ζ = 0": [0, 0, 0, 54, 58, 64, 77, 88, 112, 118, 123, 127, 139, 160, 162, 169, 235, 236, 239, 253, 283, 332, 371, 385, 400, 404, 437, 628, 643, 718, 745, 815, 833], "ζ = 1/2*": [21, 23, 55, 55, 63, 63, 75, 81, 96, 122, 125, 138, 145, 154, 158, 179, 208, 213, 254, 261, 263, 336, 371, 382, 397, 403, 447, 629, 647, 721, 747, 809, 825], "ζ = 1": [31, 39, 41, 51, 59, 61, 67, 76, 90, 124, 131, 144, 150, 158, 172, 177, 182, 210, 212, 276, 276, 321, 377, 383, 394, 400, 453, 632, 649, 733, 742, 802, 818]}, "(0, ζ, 0)": {"ζ = 0": [0, 0, 0, 54, 58, 65, 88, 112, 118, 119, 123, 125, 139, 160, 169, 170, 214, 236, 253, 257, 262, 337, 371, 382, 385, 404, 437, 643, 708, 718, 740, 802, 815], "ζ = 1/2*": [35, 39, 42, 49, 65, 78, 93, 97, 108, 122, 128, 147, 161, 177, 178, 182, 200, 216, 244, 248, 268, 348, 367, 379, 385, 399, 440, 660, 692, 714, 737, 799, 815], "ζ = 1": [31, 39, 41, 51, 59, 61, 67, 76, 90, 124, 131, 144, 150, 158, 172, 177, 182, 210, 212, 276, 276, 321, 377, 383, 394, 400, 453, 632, 649, 733, 742, 802, 818]}, "(0, 0, ζ)": {"ζ = 0": [0, 0, 0, 54, 58, 64, 77, 100, 112, 118, 123, 127, 139, 160, 162, 169, 214, 236, 239, 253, 283, 332, 371, 382, 385, 428, 437, 628, 643, 715, 718, 815, 848], "ζ = 1/4*": [-12, 31, 48, 51, 58, 60, 81, 89, 103, 117, 125, 135, 140, 154, 162, 174, 214, 235, 238, 248, 285, 335, 370, 382, 385, 427, 438, 630, 641, 713, 724, 812, 848], "ζ = 1/2": [-18, 46, 56, 57, 58, 71, 81, 90, 96, 111, 116, 143, 145, 148, 161, 177, 215, 235, 238, 241, 288, 338, 368, 383, 383, 427, 438, 633, 638, 712, 728, 810, 848]}}, "density_of_states": {"bin_width_cm-1": 50, "percent_of_modes": [8, 17, 13, 13, 8, 5, 2, 10, 5, 0, 0, 0, 2, 4, 6, 1, 5, 0], "percent_imaginary": "<0.1"}, "mean_frequency_cm-1": null, "zero_point_energy_meV_per_atom": null, "vibrational_entropy_J_per_K_mol_atoms": null, "isochoric_heat_capacity_J_per_K_mol_atoms": null}, "structure": {"cell": {"a": 8.787, "b": 5.734, "c": 7.022, "beta": 116.57}, "sites": [["Ag", "4i", 0.1767, 0, 0.6019], ["Ca", "2a", 0, 0, 0], ["Se", "4i", 0.4219, 0, 0.2535], ["O", "4i", 0.2744, 0, 0.9989], ["O", "8j", 0.0565, 0.2702, 0.2784]], "relaxed_in": "r²SCAN", "starting_structure": "a calculated one from the Alexandria database"}, "ground_state": {"method": "r²SCAN", "program": "our DFT code", "energy_above_hull_meV_per_atom": 78, "magnetic_order": "none"}, "notes_on_the_results": {"notes": ["There are imaginary modes at 1 of the 6 wavevectors that were calculated. The lowest calculated mode is 18i cm⁻¹ at q = (0, 0, 1/2). It has 51% of its kinetic energy on O, 30% on Se and 13% on Ag, and moves the atoms mostly along b. O moves furthest. So the crystal would probably distort at 0 K, unless zero-point motion prevents it. Heat can make such a structure stable, which harmonic phonons can't show.", "The sums over the modes don't count as values, since they need every mode to be real. With every imaginary mode taken as a real one of the same size, the sums over the zone give a mean frequency of 289 cm⁻¹, a zero-point energy of 53.8 meV per atom, and at 298 K an entropy of 28.8 and a heat capacity of 20.4 J/(K·mol of atoms). The lowest gap in the spectrum runs from 292 to 321 cm⁻¹."]}, "run_times": {"this_property": ["Our DFT code, r²SCAN single point, 23 runs (11 atoms, 128 k-points): 18 to 28 s each on 4 vCPUs (Intel Xeon), summing to 10 min.", "Our DFT code, r²SCAN single point, 69 runs (22 atoms, 64 k-points): 6 to 44 s each on 16 vCPUs, summing to 19 min.", "Our DFT code, r²SCAN DFPT permittivity and Born charges with their ground state (11 atoms, 100 k-points, further k-points of its own for the field's response): 22 s on 16 vCPUs (Intel Xeon).", "phonopy, phonon spectrum and thermal properties from given force constants (11 atoms): 5 s on 4 vCPUs (AMD EPYC).", "phonopy, phonon density of states from given force constants (11 atoms): 3 s on 4 vCPUs (AMD EPYC).", "phonopy, phonon dispersion from given force constants (11 atoms): 1 s on 4 vCPUs (AMD EPYC).", "Together these used 5.8 vCPU-hours."]}}